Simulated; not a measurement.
{"formula": "Y2IrZn", "space_group": "Amm2", "property": "relaxed structure and formation energy", "method": {"name": "r²SCAN", "program": "dft", "known_error": "On alloys and other crystals with few anions or none in our tests, it missed measured formation enthalpies by 0.05 eV per atom and volumes by 1.5% on average. Its competing phases and elements may have used any of our builds. Put on one zero, their energies agreed within 0.13 meV per atom in nine of ten, but about one magnetic run in fifty ended in another state."}, "notes": ["A learned potential took the relaxation's first steps, and DFT finished it. No distortion of lower symmetry was looked for, except any that an order of spins or orbitals brings, so the crystal may be unstable against one.", "The values with spin–orbit coupling rest on a further run, with no atom moved. All the others leave it out.", "The hull is built from a list of measured and predicted phases of these elements, in the same method. Most of those were relaxed by a learned potential and then loosely by DFT, which in a few left the potential's cell as it was.", "In our tests the cohesive energies of 22 transition metals missed by 0.4 eV per atom on average, and a compound carries its elements' errors in proportion.", "The states at the Fermi level are averaged over about 0.1 eV.", "A label such as Y1 counts that element's sites, in the structure's order.", "The formation energy is relative to hcp Y (ferromagnetic in r²SCAN, unlike the real metal; the moments lower that metal by about 40 meV per Y atom), fcc Ir and hcp Zn."], "caution": "Some of these results are doubtful; see the notes after them.", "structure": {"cell": {"a": 4.28, "b": 3.92, "c": 10.621}, "sites": [["Y", "2a", 0, 0, 0], ["Y", "2b", 0.5, 0, 0.2793], ["Ir", "2a", 0, 0, 0.7121], ["Zn", "2b", 0.5, 0, 0.5705]], "relaxed_in": "r²SCAN", "before_relaxation": {"source": "a calculated one from the Alexandria database", "space_group": "Amm2", "cell": {"a": 4.335, "b": 3.914, "c": 10.65}, "sites": [["Y", "2a", 0, 0, 0], ["Y", "2b", 0.5, 0, 0.2797], ["Ir", "2a", 0, 0, 0.7132], ["Zn", "2b", 0.5, 0, 0.5689]]}}, "values": {"formation_energy_eV_per_atom": -0.661, "energy_above_hull_meV_per_atom": 43, "cohesive_energy_eV_per_atom": 4.87, "band_gap_eV": 0.0, "states_at_fermi_level_per_eV_per_atom": 0.67, "unenhanced_sommerfeld_coefficient_mJ_per_K2_per_mol_of_atoms": 1.57, "density_g_per_cm3": 8.11, "volume_Å3_per_atom": 22.27, "magnetic_order": "none", "formation_energy_with_spin_orbit_eV_per_atom": -0.652, "band_gap_with_spin_orbit_eV": 0.0, "states_at_fermi_level_with_spin_orbit_per_eV_per_atom": 0.65, "dimensions_of_bonding": 3, "is_polar": true, "nearest_neighbours_Å": {"Ir–Zn": 2.62, "Y–Zn": 2.96, "Y–Ir": 2.99}, "neighbours": {"Y1": "3 Ir (2 at 2.99 and 1 at 3.06 Å), 4 Zn at 3.00 Å and 6 Y (2 at 3.66 and 4 at 3.73 Å)", "Y2": "3 Zn (2 at 2.96 and 1 at 3.09 Å), 4 Ir at 2.99 Å and 6 Y (2 at 3.66 and 4 at 3.73 Å)", "Ir": "2 Zn at 2.62 Å (110° apart) and 7 Y (6 at 2.99 and 1 at 3.06 Å)", "Zn": "2 Ir at 2.62 Å (110° apart) and 7 Y (2 at 2.96, 4 at 3.00 and 1 at 3.09 Å)"}, "shortest_distances_of_other_pairs_Å": {"Ir–Ir": 3.92, "Zn–Zn": 3.92}, "lowest_mixture_of_other_formulas": [{"formula": "Y5Ir3", "space_group": "P4/ncc", "share_of_atoms": 0.545, "formation_energy_eV_per_atom": -0.832, "structure_is_from": "the Materials Project"}, {"formula": "YZn2", "space_group": "Imma", "share_of_atoms": 0.341, "formation_energy_eV_per_atom": -0.453, "structure_is_by_analogy": true}, {"formula": "Y2Ir2Zn", "space_group": "Immm", "share_of_atoms": 0.114, "formation_energy_eV_per_atom": -0.843, "structure_is_from": "OQMD"}], "energy_above_that_mixture_meV_per_atom": 43}, "notes_on_the_results": {"notes": ["Another structure of this formula, one from Alexandria in space group P2_1/m, lies 33 meV per atom below the crystal. That structure has a formation energy of −0.694 eV per atom and 22.2 Å³ per atom, and is listed with 8 atoms in its primitive cell. On its own mesh of k-points, that structure's gap is zero in r²SCAN.", "No lower state came from starting with parallel or opposed spins."]}, "run_times": {"relaxation_and_ground_state": ["The learned potential PET-MAD, first guess at the structure, which DFT may not use (4 atoms): 13 s on 4 vCPUs (Intel Xeon).", "r²SCAN single point, 11 runs: from 5 s (4 atoms, 384 k-points, light settings) to 21 s (4 atoms, 420 k-points, spin-polarised, light settings) on 4 vCPUs, summing to 2.6 min.", "r²SCAN relaxation (4 atoms, 420 k-points, 6 steps): 29 s on 4 vCPUs (Intel Xeon).", "r²SCAN relaxation (4 atoms, 2,352 k-points, 6 steps): 42 s on 16 vCPUs (Intel Xeon).", "r²SCAN single point with band energies (4 atoms, 480 k-points, bands at 418 k-points): 13 s on 4 vCPUs (AMD EPYC).", "r²SCAN single point with density of states (4 atoms, 1,890 k-points): 18 s on 4 vCPUs (AMD EPYC).", "r²SCAN+SOC single point with density of states (4 atoms, 1,890 k-points): 51 s on 16 vCPUs (Intel Xeon).", "Together these used 40 vCPU-minutes."]}}